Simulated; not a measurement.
{"formula": "Ba4LaIn5", "space_group": "P4/mmm", "property": "orbital make-up of the electronic states", "method": {"name": "r²SCAN, with Löwdin's projections of the states", "program": "our DFT code", "known_error": "In our tests on 61 crystals, our DFT code and VASP agreed within 0.05 eV on a centre and 1 point on a share nine times in ten, but another choice of orbitals often changes a share by 10 to 60% of itself, and typically moves a centre by 0.1 eV, or by 0.3 for an early metal's d and 0.7 for a metal's p."}, "notes": ["Our DFT code projects the states on free atoms' orbitals, made orthogonal by Löwdin's method, and our own script averages over energy, so counts and shares are approximate.", "A shell's centre is the mean energy of the middle 80% of its filled states, over all its element's atoms, and its marks are the means around their 10% and 90% points. Its count includes its share of the bonds, so a formally empty shell has one too.", "Energies are from the Fermi level, and states are counted down to −12 eV, or −17 for Ba 5p, La 5d, In 5s and In 5p. A shell may have gaps between its marks, so its centre is a mean and needn't be a level. Weight in a distant band can pull a mark far out, and the centre too.", "Densities of states are of both spins, and are converged to about 5%, except beside narrow peaks and in dips. Those at the Fermi level are averaged over about 0.1 eV, so beside a steep edge they take in its tail.", "The rest of the states lies in shells that aren't named, such as most elements' outer s, or in no orbital, as between the atoms. Most metals' empty p shells aren't projected on, so their neighbours' counts and shares take in part of that weight.", "The empty d shell of Ba is projected on for the shares, and not for the counts.", "The d shells of Ba and La are wide enough to take in part of the neighbours' states, so their weight in the filled states and at the Fermi level can be too high.", "The f shell of La is empty in the free atom, so its count is mixed in from other states, and its weight in the filled states and at the Fermi level depends much on the projection.", "These states are calculated without spin–orbit coupling, which would split Ba 5p and In 5p."], "caution": "The crystal's structure or ground state is in some doubt; see the notes after the results.", "values": {"filled_shells": {"Ba 5p": {"electrons_per_atom": 5.9, "centre_eV": -14.1, "lower_mark_eV": -14.4, "upper_mark_eV": -13.9}, "La 5d": {"electrons_per_atom": 2.2, "centre_eV": -1.84, "lower_mark_eV": -5.2, "upper_mark_eV": -0.2}, "La 4f": {"electrons_per_atom": 0.1, "centre_eV": -0.95, "lower_mark_eV": -3.3, "upper_mark_eV": -0.2}, "In 5s": {"electrons_per_atom": 1.6, "centre_eV": -5.06, "lower_mark_eV": -5.9, "upper_mark_eV": -3.5}, "In 5p": {"electrons_per_atom": 2.5, "centre_eV": -1.12, "lower_mark_eV": -4.3, "upper_mark_eV": -0.3}}, "states_at_the_fermi_level_per_eV_per_atom": 0.57, "mean_states_per_eV_per_atom_in_ranges_from_the_fermi_level": {"−1.5 to 0 eV": 0.84, "−0.3 to 0 eV": 0.56, "0 to 0.3 eV": 0.59, "0 to 1.5 eV": 0.84}, "shares_at_the_fermi_level_percent": {"In 5p": 49, "Ba 5d": 29, "La 5d": 12, "In 5s": 4, "La 4f": 2, "the rest": 5}, "states_at_the_fermi_level_per_eV_per_atom_of_its_element": {"Ba 5d": 0.41, "La 5d": 0.68, "La 4f": 0.087, "In 5s": 0.046, "In 5p": 0.55}}, "structure": {"cell": {"a": 4.201, "c": 21.099}, "sites": [["Ba", "2g", 0, 0, 0.1899], ["Ba", "2g", 0, 0, 0.3975], ["La", "1a", 0, 0, 0], ["In", "1d", 0.5, 0.5, 0.5], ["In", "2h", 0.5, 0.5, 0.0807], ["In", "2h", 0.5, 0.5, 0.296]], "relaxed_in": "r²SCAN", "starting_structure": "a calculated one from the Alexandria database"}, "ground_state": {"method": "r²SCAN", "program": "our DFT code", "energy_above_hull_meV_per_atom": 53, "magnetic_order": "antiferromagnetic"}, "notes_on_the_results": {"notes": ["Within 1.5 eV of the Fermi level the density of states, per eV and atom and averaged over about 0.1 eV, is highest (1.51) at the upper end of that range. Within 1.5 eV of the Fermi level it is lowest (0.51) at −0.10 eV.", "The remaining notes are on the crystal's structure and ground state.", "Only some starts reach its moments, and DFT often gives such a metal moments that the real one lacks, so this one's may not be real."]}, "run_times": {"this_property": ["Our DFT code, r²SCAN single point with density of states, 4 runs (20 atoms, 108 k-points, 484-point k-mesh for the density of states, spin-polarised): 3.0 to 3.9 min each on 16 vCPUs (AMD EPYC), summing to 15 min.", "Of these, the runs added for the analysis of the shells (methods run: r²SCAN) used 1.8 vCPU-hours.", "Of these, the runs added for the analysis of the Fermi level (methods run: r²SCAN) used 2.1 vCPU-hours.", "A calculation may also rest on runs that weren't added for it."]}}